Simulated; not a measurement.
{"formula": "CaAg2CoF6", "space_group": "P2_1/c", "property": "relaxed structure and formation energy", "method": {"name": "r²SCAN+U (U = 2.3 eV on Co)", "program": "dft", "known_error": "On oxides and halides with a U in our tests, it missed measured formation enthalpies by 0.03 eV per atom and volumes by 1% on average. Its competing phases and elements may have used any of our builds. Put on one zero, their energies agreed within 0.13 meV per atom in nine of ten, but about one magnetic run in fifty ended in another state."}, "notes": ["A learned potential took the relaxation's first steps, and DFT finished it. No distortion of lower symmetry was looked for, except any that an order of spins or orbitals brings, so the crystal may be unstable against one.", "The hull is built from a list of measured and predicted phases of these elements, in the same method. Most of those were relaxed by a learned potential and then loosely by DFT, which in a few left the potential's cell as it was.", "The energies of the metals with a U, and of O₂, F₂ and Cl₂, each have a shift that is fitted to measured formation enthalpies.", "In our tests on fluorides of Cr and Co, the method favoured the metal's higher valence by about 0.2 eV per metal atom, which bears on the energy above the hull.", "A label such as F1 counts that element's sites, in the structure's order.", "The formation energy is relative to fcc Ag, fcc Ca, Co's fitted energy and F₂'s fitted energy.", "Our list of phases has no other structure of this formula, so none was compared.", "In our tests on five chlorides and bromides, the gap in r²SCAN with a U was up to 1.5 eV too narrow. We have tested no fluoride, whose gap may be several eV too narrow.", "r²SCAN+U can choose the wrong magnetic order, or give one to a crystal that really has none."], "caution": "Some of these results are doubtful; see the notes after them.", "structure": {"cell": {"a": 5.751, "b": 5.867, "c": 9.953, "beta": 124.86}, "sites": [["Ag", "4e", 0.2677, 0.0496, 0.751], ["Ca", "2a", 0, 0, 0], ["Co", "2d", 0.5, 0, 0.5], ["F", "4e", 0.1528, 0.0417, 0.263], ["F", "4e", 0.2765, 0.6956, 0.0585], ["F", "4e", 0.3673, 0.2187, 0.0594]], "relaxed_in": "r²SCAN+U (U = 2.3 eV on Co)", "before_relaxation": {"source": "a calculated one from the Alexandria database", "space_group": "P2_1/c", "cell": {"a": 5.839, "b": 5.952, "c": 10.13, "beta": 124.84}, "sites": [["Ag", "4e", 0.2654, 0.046, 0.7504], ["Ca", "2a", 0, 0, 0], ["Co", "2d", 0.5, 0, 0.5], ["F", "4e", 0.1565, 0.04, 0.2631], ["F", "4e", 0.2743, 0.6955, 0.0559], ["F", "4e", 0.3659, 0.2192, 0.0583]]}}, "values": {"formation_energy_eV_per_atom": -2.42, "energy_above_hull_meV_per_atom": 36, "band_gap_eV": 2.21, "gap_is_direct": false, "least_direct_gap_eV": 2.28, "density_g_per_cm3": 5.17, "volume_Å3_per_atom": 13.78, "magnetic_order": "ferromagnetic", "kind_of_order_is_decided_in_this_method": false, "net_moment_μB_per_formula_unit": 3.0, "dimensions_of_bonding": 3, "is_polar": false, "nearest_neighbours_Å": {"Co–F": 2.04, "Ca–F": 2.24, "Ag–F": 2.4}, "neighbours": {"Ag": "6 F at 2.40 to 2.66 Å [2 more F at 2.95 to 3.00 Å]", "Ca": "6 F (4 at 2.24 and 2 at 2.25 Å) [CaF₆ octahedron]", "Co": "6 F (4 at 2.04 and 2 at 2.06 Å) [CoF₆ octahedron]", "F1": "1 Co at 2.06 Å, 1 Ca at 2.25 Å and 2 Ag at 2.40 and 2.51 Å", "F2": "1 Co at 2.04 Å, 1 Ca at 2.24 Å and 2 Ag at 2.42 and 2.65 Å", "F3": "1 Co at 2.04 Å, 1 Ca at 2.24 Å and 2 Ag at 2.43 and 2.66 Å"}, "shortest_distances_of_other_pairs_Å": {"Ag–Co": 3.34, "Ag–Ca": 3.35, "Ag–Ag": 3.98}, "lowest_mixture_of_other_formulas": [{"formula": "AgCoF3", "space_group": "C2/c", "share_of_atoms": 0.5, "formation_energy_eV_per_atom": -1.889, "structure_is_from": "our own calculations"}, {"formula": "CaF2", "space_group": "Fm-3m", "share_of_atoms": 0.3, "formation_energy_eV_per_atom": -4.259, "structure_is_from": "the Materials Project"}, {"formula": "AgF", "space_group": "P6_3/mmc", "share_of_atoms": 0.2, "formation_energy_eV_per_atom": -1.169, "structure_is_from": "our own calculations"}], "energy_above_that_mixture_meV_per_atom": 36}, "notes_on_the_results": {"notes": ["The lowest orders that were compared lie within 1 meV per magnetic atom of each other, so in this method the crystal would order only below about 10 K, if at all, unless other pairs of spins couple more strongly.", "Through its 6 F, Ag shares edges with 2 Ag, 2 Ca and 2 Co, and corners with 2 Ag (Ag–F–Ag 120°), 2 Ca and 2 Co. Through its 6 F, Ca shares edges with 4 Ag, and corners with 4 Ag and 6 Co. Through its 6 F, Co shares edges with 4 Ag, and corners with 4 Ag and 6 Ca.", "The AgF in the mixture lies 20 meV per atom below a measured form, which is in space group Fm-3m (COD 9008598).", "The magnetic order is undecided, since the lowest states are too close to rank with confidence.", "Occupations of the d shells' natural orbitals, out of 1 for each spin, with U = 2.3 eV on Co: Co, majority 1.00 × 5 and minority 1.00 × 2, 0.09, 0.08, 0.03.", "The electrons with a U may settle in several states, and this is the lowest that a search found in this cell.", "The band gap runs from the top of the valence bands at the zone-boundary point k = (0, 0.5, 0.5) in the minority spin to the bottom of the conduction bands at Γ in the other. The least direct gap within one spin lies at Γ. Here k is in the reciprocal axes of the conventional cell."]}, "run_times": {"relaxation_and_ground_state": ["The learned potential PET-OMat, first guess at the structure, which DFT may not use (20 atoms): 13 s on 4 vCPUs (AMD EPYC).", "r²SCAN+U single point, 10 runs (20 atoms): from 10 s (24 k-points, light settings) to 42 s (36 k-points, spin-polarised) on 4 vCPUs (AMD EPYC), summing to 3.6 min.", "r²SCAN+U single point, 8 runs (spin-polarised): from 13 s (40 atoms, 12 k-points, light settings) to 90 s (20 atoms, 150 k-points) on 16 vCPUs, summing to 3.7 min.", "r²SCAN+U search for the lowest filling of the orbitals, 2 runs (20 atoms, 8 k-points, spin-polarised, light settings): 24 s to 5.3 min each on 4 vCPUs (AMD EPYC).", "r²SCAN+U relaxation (20 atoms, 36 k-points, spin-polarised, 5 steps): 16 s on 16 vCPUs (AMD EPYC).", "r²SCAN+U single point with band energies, 2 runs (20 atoms, 150 k-points, spin-polarised): 21 s (bands at 28 k-points) and 35 s (bands at 98 k-points) on 16 vCPUs (AMD EPYC).", "Together these used 1.9 vCPU-hours."]}}